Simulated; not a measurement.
{"formula": "AgZn6Ga5", "space_group": "Pmmm", "property": "plasma frequency and Fermi velocity", "method": {"name": "r²SCAN", "program": "The DFT code and BoltzTraP2 26.3.1", "known_error": "In our tests on 28 metals, its plasma frequencies missed the measured ones by 13% in the median and were mostly too high, most of all in the magnets Fe and FeSn, at 1.7 and 2.6 times the measured."}, "notes": ["BoltzTraP2 interpolated the bands from 5721 irreducible k-points. The sums over the Fermi surface are at 300 K, without spin–orbit coupling. The plasma frequency is Drude's, unscreened. All electrons are taken to have one mean free path λ, which isn't calculated. Correlations that make electrons heavier are left out."], "caution": "The crystal's structure or ground state is in some doubt; see the notes after the results.", "values": {"plasma_frequency_eV": 7.15, "rms_fermi_velocity_1e5_m_per_s": 11.1, "resistivity_times_mean_free_path_1e-16_ohm_m2": 11.3, "lowest_plasma_frequency_eV": 6.04, "highest_plasma_frequency_eV": 7.95, "resistivity_times_mean_free_path_along_best_axis_1e-16_ohm_m2": 9.24, "resistivity_times_mean_free_path_along_worst_axis_1e-16_ohm_m2": 14.6}, "structure": {"cell": {"a": 4.023, "b": 6.14, "c": 8.097}, "sites": [["Ag", "1a", 0, 0, 0], ["Zn", "2s", 0.5, 0, 0.2475], ["Zn", "4u", 0, 0.3, 0.2476], ["Ga", "1c", 0, 0, 0.5], ["Ga", "2o", 0.5, 0.3002, 0], ["Ga", "2p", 0.5, 0.2987, 0.5]], "relaxed_in": "r²SCAN", "starting_structure": "a calculated one from the Alexandria database"}, "ground_state": {"method": "r²SCAN", "program": "dft", "energy_above_hull_meV_per_atom": 90, "magnetic_order": "none"}, "notes_on_the_results": {"notes": ["The plasma frequency is 7.95 eV along a, 7.34 along c and 6.04 along b, with a root mean square of 7.15. On their own k-mesh, these sums have 0.26 states per eV and atom at the Fermi level.", "The resistivity times λ is 9.24 × 10⁻¹⁶ Ω m² along a, 11.3 along c and 14.6 along b, with a harmonic mean of 11.3.", "The remaining notes are on the crystal's structure and ground state.", "The crystal's relaxation moved far from the starting structure.", "The crystal's relaxation began in space group P2/m with 12 atoms in the primitive cell, and ended within 0.03 Å of the higher symmetry of space group Pmmm."]}, "run_times": {"this_property": ["r²SCAN single point with band energies, 14 runs (12 atoms, 240 k-points): from 11 s (bands at 124 k-points) to 48 s (bands at 1,144 k-points) on 16 vCPUs (AMD EPYC), summing to 6.3 min.", "BoltzTraP2, band interpolation and Boltzmann transport, 4 runs (12 atoms, 8 bands): from 14 s (124 irreducible k-points) to 35 s (2,076 irreducible k-points) on 4 vCPUs (AMD EPYC), summing to 80 s.", "BoltzTraP2, band interpolation and Boltzmann transport (12 atoms, 8 bands, 5,721 irreducible k-points): 89 s on 32 vCPUs (AMD EPYC).", "Together these used 2.6 vCPU-hours."]}}